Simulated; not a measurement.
{"formula": "ScTaSi2O8", "space_group": "I-4m2", "property": "electronic permittivity and Born charges", "method": {"name": "HSE06 perturbation theory, with the ions held, on the structure from r²SCAN", "program": "dft", "known_error": "In our tests of HSE06 on 19 crystals without moments, the electronic permittivity was typically 2% from the measured one, and at worst 35% too low."}, "notes": ["The indices and the reflectance, at normal incidence, hold well below the gap and above the vibrations, and the polarisability is by Clausius and Mossotti's relation. A single permittivity is a mean over directions, and the single index and the reflectance follow from the mean electronic permittivity. The principal indices are listed lowest first, and the birefringence is their spread.", "Tensors have x along a and y in the plane of a and b, and a Born tensor is that of the atom at its site's listed position, with a row for each direction of the field. An element's sites are numbered in the structure's order.", "The structure's stability wasn't tested in HSE06.", "The values leave out spin–orbit coupling.", "The remaining notes are on the crystal's structure and ground state.", "In a wide-gap oxide of Ti, V, Nb, Ta, Mo or W, the gap in r²SCAN is typically 0 to 15% below the measured edge of absorption, by our tests."], "values": {"electronic_permittivity": 3.81, "refractive_index": 1.95, "principal_refractive_indices": [1.931, 1.931, 1.995], "birefringence": 0.064, "reflectance_below_the_gap": 0.104, "electronic_polarisability_Å3_per_formula_unit": 14.4, "electronic_permittivity_tensor": [[3.73, 0, 0], [0, 3.73, 0], [0, 0, 3.98]], "born_charges_e": [{"site": "Sc", "mean": 3.94, "tensor": [[4.25, 0, 0], [0, 4.25, 0], [0, 0, 3.31]]}, {"site": "Ta", "mean": 6.1, "tensor": [[6.25, 0, 0], [0, 6.25, 0], [0, 0, 5.78]]}, {"site": "Si1", "mean": 3.97, "tensor": [[3.88, 0, 0], [0, 3.88, 0], [0, 0, 4.17]]}, {"site": "Si2", "mean": 3.35, "tensor": [[2.7, 0, 0], [0, 2.7, 0], [0, 0, 4.65]]}, {"site": "O1", "mean": -2.29, "tensor": [[-3.64, 0, -0.68], [0, -1.24, 0], [-0.46, 0, -1.99]]}, {"site": "O2", "mean": -2.05, "tensor": [[-2.56, 0, -0.06], [0, -1.11, 0], [0.07, 0, -2.49]]}]}, "structure": {"cell": {"a": 6.485, "c": 5.909}, "sites": [["Sc", "2a", 0, 0, 0], ["Ta", "2c", 0, 0.5, 0.25], ["Si", "2b", 0, 0, 0.5], ["Si", "2d", 0, 0.5, 0.75], ["O", "8i", 0.1928, 0, 0.6751], ["O", "8i", 0.3187, 0, 0.0613]], "relaxed_in": "r²SCAN", "starting_structure": "a calculated one from the Alexandria database"}, "ground_state": {"method": "r²SCAN", "program": "dft", "energy_above_hull_meV_per_atom": 35, "magnetic_order": "none"}, "run_times": {"this_property": ["HSE06 single point (12 atoms, 3×3×3 k-mesh): 8 s on 16 vCPUs (AMD EPYC).", "HSE06 DFPT permittivity and Born charges with their ground state (12 atoms, 3×3×3 k-mesh, further k-points of its own for the field's response): 20 s on 16 vCPUs (AMD EPYC).", "Together these used 7.5 vCPU-minutes."]}}